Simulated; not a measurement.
{"formula": "Hf6NbSn2", "space_group": "P-62m", "property": "relaxed structure and formation energy", "method": {"name": "r²SCAN", "program": "dft", "known_error": "On alloys and other crystals with few anions or none in our tests, it missed measured formation enthalpies by 0.05 eV per atom and volumes by 1.5% on average. Its competing phases and elements may have used any of our builds. Put on one zero, their energies agreed within 0.13 meV per atom in nine of ten, but about one magnetic run in fifty ended in another state."}, "notes": ["A learned potential took the relaxation's first steps, and DFT finished it. No distortion of lower symmetry was looked for, except any that an order of spins or orbitals brings, so the crystal may be unstable against one.", "The values with spin–orbit coupling rest on a further run, with no atom moved. All the others leave it out.", "The hull is built from a list of measured and predicted phases of these elements, in the same method. Most of those were relaxed by a learned potential and then loosely by DFT, which in a few left the potential's cell as it was.", "In our tests the cohesive energies of 22 transition metals missed by 0.4 eV per atom on average, and a compound carries its elements' errors in proportion.", "The states at the Fermi level are averaged over about 0.1 eV.", "A label such as Hf1 counts that element's sites, in the structure's order.", "The formation energy is relative to hcp Hf, bcc Nb and grey Sn.", "Our list of phases has no other structure of this formula, so none was compared.", "r²SCAN puts grey tin, the reference for Sn, about 0.1 eV per atom too far below white tin, the metal (against the real difference in Mehl et al., arXiv:2010.07168). So a metal's formation energy can be about 0.1 eV too high for each Sn atom, as our fit to measured intermetallics also finds, with a wide scatter. That changes its energy above the hull only where elemental Sn is a competing phase."], "values": {"formation_energy_eV_per_atom": -0.2, "energy_above_hull_meV_per_atom": 57, "cohesive_energy_eV_per_atom": 5.88, "band_gap_eV": 0.0, "states_at_fermi_level_per_eV_per_atom": 0.5, "unenhanced_sommerfeld_coefficient_mJ_per_K2_per_mol_of_atoms": 1.19, "density_g_per_cm3": 11.74, "volume_Å3_per_atom": 22.02, "magnetic_order": "none", "formation_energy_with_spin_orbit_eV_per_atom": -0.201, "band_gap_with_spin_orbit_eV": 0.0, "states_at_fermi_level_with_spin_orbit_per_eV_per_atom": 0.52, "dimensions_of_bonding": 3, "is_polar": false, "nearest_neighbours_Å": {"Hf–Nb": 2.72, "Hf–Sn": 2.94}, "neighbours": {"Hf1": "4 Sn at 3.05 Å, 1 Nb at 3.07 Å and 6 Hf (4 at 3.31 and 2 at 3.33 Å)", "Hf2": "2 Nb at 2.72 Å, 2 Sn at 2.94 Å and 8 Hf (2 at 3.29, 4 at 3.31 and 2 at 3.33 Å)", "Nb": "9 Hf (6 at 2.72 and 3 at 3.07 Å) [tricapped trigonal prism]", "Sn": "9 Hf (3 at 2.94 and 6 at 3.05 Å)"}, "shortest_distances_of_other_pairs_Å": {"Nb–Nb": 3.89, "Sn–Sn": 3.89}, "lowest_mixture_of_other_formulas": [{"formula": "Hf5Sn3", "space_group": "P6_3/mcm", "share_of_atoms": 0.593, "formation_energy_eV_per_atom": -0.433, "structure_is_from": "the Materials Project"}, {"formula": "Hf", "share_of_atoms": 0.296}, {"formula": "Nb", "share_of_atoms": 0.111}], "energy_above_that_mixture_meV_per_atom": 57}, "structure": {"cell": {"a": 7.668, "c": 3.893}, "sites": [["Hf", "3f", 0.3998, 0, 0], ["Hf", "3g", 0.7524, 0, 0.5], ["Nb", "1a", 0, 0, 0], ["Sn", "2d", "1/3", "2/3", 0.5]], "relaxed_in": "r²SCAN", "before_relaxation": {"source": "a calculated one from the Alexandria database", "space_group": "P-62m", "cell": {"a": 7.845, "c": 3.734}, "sites": [["Hf", "3f", 0.3923, 0, 0], ["Hf", "3g", 0.7467, 0, 0.5], ["Nb", "1a", 0, 0, 0], ["Sn", "2d", "1/3", "2/3", 0.5]]}}, "notes_on_the_results": {"notes": ["No lower state came from starting with parallel spins."]}, "run_times": {"relaxation_and_ground_state": ["The learned potential PET-MAD, first guess at the structure, which DFT may not use (9 atoms): 16 s on 4 vCPUs (AMD EPYC).", "r²SCAN single point, 5 runs (9 atoms): from 22 s (54 k-points, spin-polarised) to 68 s (637 k-points) on 4 vCPUs (Intel Xeon), summing to 3.6 min.", "r²SCAN relaxation (9 atoms, 250 k-points, 5 steps): 33 s on 4 vCPUs (Intel Xeon).", "r²SCAN single point with band energies (9 atoms, 250 k-points, bands at 128 k-points): 11 s on 16 vCPUs (AMD EPYC).", "r²SCAN single point with density of states (9 atoms, 128 k-points, 1,024-point k-mesh for the density of states): 38 s on 4 vCPUs (Intel Xeon).", "r²SCAN+SOC single point with density of states (9 atoms, 128 k-points, 1,024-point k-mesh for the density of states): 23 s on 16 vCPUs (AMD EPYC).", "Together these used 29 vCPU-minutes."]}}